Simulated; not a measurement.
{"material": "amorphous Ge₂₁Sn₁₂Se₆₇", "family": "selector and phase-change alloys", "design": {"base": "Se", "second": "Ge", "second_percent": 21, "third": "Sn", "third_percent": 12, "fourth": null, "fourth_percent": 0}, "nominal_atomic_percent": {"Ge": 21.0, "Se": 67.0, "Sn": 12.0}, "method": "One cell of this glass, which learned potentials quenched from the melt and DFT then relaxed. One cell's values scatter about the glass's. The melts were cooled under a load, which was chosen to bring six trial glasses near their measured densities. So fast a quench leaves more disorder than a real glass has, and the composition may really crystallise or unmix. VASP then calculated the cells in r²SCAN+rVV10 at one k-point, without spin. A cell counts as relaxed if no force is over 0.15 eV/Å. A learned potential proposes how the ions follow a strain or a field, and directions in which it slides are pinned. That can leave one cell's modulus a fifth too high. The moduli are Voigt's averages, an upper bound. Neighbours are counted within 0.4 Å of the sum of their covalent radii but not across four-membered rings, and their means are over the atoms. The mean bond length averages each kind of bond's median. The formation energy is from the elements' crystals and molecules, whose runs had their own cutoff and k-meshes, with no correction. The electrons' responses are plain r²SCAN's. The spectrum is of independent electrons on a finer mesh, with the empty bands raised by HSE06's shift. Tauc's line is fitted where α is 100,000 to 400,000 per cm. The index is at 1550 nm, from that spectrum alone. The index leaves out the defects' absorption, below the Tauc gap or under 0.25 eV in r²SCAN. A nearly gapless cell's index can be a fifth from the others'.", "check_against_measurements": {"summary": "Against measurements on chalcogenide films and glasses, this method's mean error, and its root-mean-square error in a change, were: density 3% low and 4% (32 cases, and 1 with no value); Young's modulus 14% low and 20% (32 cases); index 7% high and 11% (18 cases); dielectric constant κ 4% high and 24% (8 cases, and 2 with no value); Tauc gap 22% low and 29% (27 cases). Over amorphous materials of all sorts, they were 1% high and 2% for 50 bond lengths, and 1% high and 13% for 53 coordination numbers. Between like materials the Tauc gap did no better than predicting no change. There were too few cases to judge dielectric constant κ. No formation energy or thermal conductivity was compared.", "properties": {"density": {"bar": "met", "least_change_taken_as_resolved": "10%"}, "Young's modulus": {"bar": "missed, with an error in a change of 20%, against a bar of 13% and 44% for predicting no change", "least_change_taken_as_resolved": "22%"}, "refractive index": {"bar": "missed, with an error in a change of 11%, against a bar of 3.5% and 22% for predicting no change", "least_change_taken_as_resolved": "13%"}, "mean bond length": {"bar": "missed, with an error in a change of 2.7% among films, against a bar of 2% and 22% for predicting no change", "least_change_taken_as_resolved": "4%"}, "mean coordination number": {"bar": "missed, with an error in a change of 13% (15% among films), against a bar of 10% and 69% for predicting no change", "least_change_taken_as_resolved": "17%"}}, "failed": {"Tauc gap, between like materials": "an error in a change of 29%, against a bar of 9% and 24% for predicting no change"}}, "atoms_in_the_cell": {"Ge": 21, "Se": 67, "Sn": 12}, "density_g_per_cm3": 4.434, "youngs_modulus_gpa": 16.987, "mean_coordination": 2.66, "mean_bond_length_angstrom": 2.445, "formation_energy_ev_per_atom": -0.229, "static_dielectric_constant": 10.308, "refractive_index": 2.573, "tauc_gap_ev": 1.387, "bulk_modulus_gpa": 13.821, "shear_modulus_gpa": 6.558, "electronic_dielectric_constant": 6.523, "hse06_gap_between_levels_at_gamma_ev": 1.561, "failures": [], "structure_from_the_learned_potential": {"cubic_cell_side_angstrom": 14.456, "positions_angstrom": {"Ge": [[2.795, 5.112, 1.255], [9.82, 13.384, 11.561], [13.47, 0.862, 3.282], [7.275, 12.135, 2.958], [7.538, 1.365, 13.355], [1.748, 10.711, 4.202], [12.541, 14.419, 10.641], [2.009, 1.335, 1.359], [13.946, 9.108, 5.541], [11.088, 5.169, 3.324], [8.844, 7.921, 13.928], [8.686, 3.401, 5.069], [3.68, 4.956, 9.955], [3.042, 8.892, 0.693], [8.806, 11.701, 8.535], [0.515, 10.927, 13.177], [13.42, 6.665, 10.038], [1.154, 12.365, 10.574], [0.229, 1.778, 6.627], [6.277, 4.157, 7.424], [13.307, 3.094, 9.035]], "Se": [[11.82, 4.436, 5.434], [11.867, 13.503, 12.719], [14.347, 6.471, 12.21], [1.243, 10.046, 11.125], [2.417, 12.894, 3.715], [10.765, 7.599, 3.793], [10.833, 6.639, 14.026], [0.025, 6.867, 4.718], [13.774, 1.94, 11.082], [2.659, 7.121, 9.991], [0.763, 3.785, 7.793], [11.894, 4.96, 9.385], [1.548, 14.427, 7.436], [11.915, 8.506, 10.196], [3.423, 0.428, 14.102], [7.991, 13.548, 13.066], [4.669, 10.977, 6.57], [0.645, 13.26, 12.717], [7.054, 6.401, 7.628], [2.057, 11.019, 0.527], [7.888, 8.039, 11.853], [9.356, 10.066, 0.437], [6.495, 13.977, 4.316], [12.23, 8.899, 7.023], [9.249, 1.221, 5.885], [9.003, 4.14, 2.844], [9.774, 5.029, 6.433], [12.728, 13.637, 4.765], [3.481, 1.518, 3.183], [5.287, 9.506, 10.062], [11.496, 1.709, 2.328], [3.28, 13.334, 10.085], [1.474, 7.035, 0.719], [0.345, 2.517, 4.345], [3.457, 4.936, 3.506], [7.588, 6.857, 1.201], [1.245, 3.432, 0.459], [7.788, 2.776, 8.636], [5.639, 1.599, 11.811], [5.689, 12.198, 1.177], [9.413, 12.849, 2.285], [3.901, 7.639, 6.571], [6.071, 7.185, 5.692], [0.181, 14.354, 1.427], [3.499, 9.212, 3.178], [7.091, 1.876, 1.145], [13.98, 10.362, 3.467], [9.532, 11.184, 10.766], [6.308, 3.38, 5.213], [13.697, 12.842, 9.195], [10.335, 0.484, 9.844], [4.759, 4.784, 14.455], [0.829, 7.05, 8.543], [2.309, 3.314, 11.038], [7.033, 13.318, 8.775], [10.447, 12.707, 7.178], [12.83, 4.858, 1.834], [12.465, 1.543, 7.441], [8.482, 9.609, 7.588], [1.47, 10.038, 6.456], [8.922, 3.162, 12.653], [7.206, 10.055, 4.073], [5.705, 5.668, 11.017], [3.979, 3.916, 7.847], [12.905, 10.169, 14.051], [4.817, 8.316, 13.877], [3.703, 0.791, 6.844]], "Sn": [[7.094, 3.556, 10.911], [10.293, 10.417, 5.767], [2.57, 7.108, 4.471], [10.438, 0.07, 3.975], [13.138, 7.544, 2.029], [6.398, 10.23, 12.393], [3.654, 2.886, 13.149], [12.408, 8.082, 12.64], [8.758, 8.684, 2.502], [5.033, 11.742, 9.017], [5.267, 0.206, 1.805], [4.272, 13.19, 5.47]]}}, "structure_relaxed_by_dft": {"cubic_cell_side_angstrom": 14.559, "positions_angstrom": {"Ge": [[2.79, 4.771, 1.098], [10.027, 13.781, 11.593], [13.653, 0.715, 3.323], [7.421, 12.226, 3.39], [7.488, 1.422, 13.423], [1.776, 10.535, 4.15], [12.782, 0.207, 10.713], [2.167, 0.994, 1.324], [14.104, 8.797, 5.407], [10.994, 5.086, 3.286], [8.765, 8.367, 14.182], [8.66, 3.439, 5.257], [3.766, 5.524, 10.192], [2.75, 8.608, 0.588], [8.991, 11.855, 8.612], [0.397, 11.094, 13.185], [13.68, 6.905, 10.077], [1.219, 12.569, 10.646], [0.307, 1.808, 6.541], [6.428, 4.256, 7.777], [13.742, 3.248, 9.004]], "Se": [[11.835, 4.506, 5.417], [11.987, 14.105, 12.866], [14.415, 6.958, 12.348], [1.25, 10.231, 11.155], [2.479, 12.734, 3.737], [10.82, 7.547, 3.658], [10.727, 6.975, 13.856], [0.108, 6.551, 4.707], [14.295, 2.028, 11.003], [2.89, 7.699, 9.549], [1.037, 3.786, 7.629], [12.293, 5.067, 9.45], [1.513, 14.495, 7.386], [12.017, 8.651, 10.01], [3.562, 14.444, 14.285], [8.121, 13.741, 13.001], [4.54, 11.029, 6.768], [0.715, 13.434, 12.801], [7.053, 6.564, 7.541], [1.816, 10.781, 0.505], [7.831, 8.814, 12.15], [9.504, 10.291, 0.847], [6.622, 14.004, 4.731], [12.349, 8.738, 6.882], [9.352, 1.329, 6.12], [8.877, 4.053, 2.972], [9.826, 5.201, 6.431], [13.035, 13.708, 4.996], [3.655, 1.221, 3.159], [5.404, 9.651, 10.198], [11.593, 1.511, 2.521], [3.366, 13.521, 10.17], [1.308, 6.707, 0.881], [0.464, 2.429, 4.247], [3.739, 4.843, 3.277], [7.475, 7.146, 1.236], [1.102, 3.068, 0.686], [8.22, 3.338, 9.041], [5.653, 1.694, 11.83], [5.975, 12.1, 1.522], [9.555, 12.963, 2.69], [4.034, 7.528, 6.25], [6.185, 6.922, 5.424], [0.225, 14.204, 1.514], [3.48, 9.042, 2.967], [7.166, 1.674, 1.185], [14.133, 10.128, 3.38], [9.989, 11.563, 10.771], [6.304, 3.266, 5.643], [13.788, 12.997, 9.375], [10.595, 0.72, 9.826], [4.537, 4.155, 14.304], [0.897, 7.052, 8.477], [1.929, 4.682, 11.332], [7.147, 13.406, 8.844], [10.566, 12.779, 7.081], [12.557, 4.792, 1.61], [12.69, 1.717, 7.493], [8.757, 9.669, 7.845], [1.51, 9.762, 6.375], [8.861, 3.289, 12.93], [7.234, 10.057, 4.414], [5.849, 6.068, 11.251], [4.277, 3.772, 8.628], [12.729, 10.621, 13.869], [4.416, 8.024, 13.691], [3.669, 0.729, 6.838]], "Sn": [[7.012, 3.788, 11.213], [10.404, 10.377, 5.802], [2.591, 6.878, 4.243], [10.654, 14.548, 4.405], [12.652, 7.463, 1.45], [5.656, 10.33, 12.808], [2.954, 2.598, 12.743], [12.363, 8.495, 12.502], [8.701, 8.787, 2.736], [5.095, 11.885, 9.124], [5.309, 0.003, 1.602], [4.292, 13.203, 5.507]]}}, "run_times": ["melt and quench on a learned NEP in LAMMPS, and an anneal on PET-MAD-S 1.6, 6 runs (100 atoms): 901 to 938 s each on 4 vCPUs (AMD EPYC).", "r²SCAN+rVV10 relaxation in VASP, 6 runs (100 atoms): 411 to 2,035 s each on 16 vCPUs (AMD EPYC).", "r²SCAN response to a field in VASP, 4 runs (100 atoms): 1,287 to 2,552 s each on 16 vCPUs (AMD EPYC).", "r²SCAN+rVV10 force constants in VASP, 4 runs (100 atoms): 500 to 876 s each on 16 vCPUs (AMD EPYC).", "r²SCAN+rVV10 elastic constants in VASP, 6 runs (100 atoms): 690 to 1,706 s each on 16 vCPUs (AMD EPYC, Intel Xeon).", "HSE06 levels in VASP, 4 runs (100 atoms): 242 to 1,123 s each on 16 vCPUs (AMD EPYC).", "r²SCAN optical spectrum in VASP, 4 runs (100 atoms): 397 to 886 s each on 16 vCPUs (AMD EPYC, Intel Xeon)."]}